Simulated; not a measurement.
{"formula": "CeAg2ZnF8", "space_group": "P-1", "property": "relaxed structure and formation energy", "method": {"name": "r²SCAN", "program": "dft", "known_error": "On oxides and halides in our tests, it missed measured formation enthalpies by 0.07 eV per atom and volumes by 1% on average. Its competing phases and elements may have used any of our builds. Put on one zero, their energies agreed within 0.13 meV per atom in nine of ten, but about one magnetic run in fifty ended in another state."}, "notes": ["A learned potential took the relaxation's first steps, and DFT finished it. No distortion of lower symmetry was looked for, except any that an order of spins or orbitals brings, so the crystal may be unstable against one.", "The hull is built from a list of measured and predicted phases of these elements, in the same method. Most of those were relaxed by a learned potential and then loosely by DFT, which in a few left the potential's cell as it was.", "In our tests the cohesive energies of 22 transition metals missed by 0.4 eV per atom on average, and a compound carries its elements' errors in proportion.", "A label such as F1 counts that element's sites, in the structure's order.", "The formation energy is relative to fcc Ag, fcc Ce, hcp Zn and F₂ molecules.", "Our list of phases has no other structure of this formula, so none was compared.", "r²SCAN puts Cu's and Ag's filled d levels too high, so such a compound's gap is typically 1 to 2 eV too narrow, and can close."], "caution": "Some of these results are doubtful; see the notes after them.", "structure": {"cell": {"a": 3.831, "b": 5.589, "c": 8.043, "alpha": 85.75, "beta": 89.2, "gamma": 88.43}, "sites": [["Ag", "2i", 0.4894, 0.4632, 0.2868], ["Ce", "1a", 0, 0, 0], ["Zn", "1b", 0, 0, 0.5], ["F", "2i", 0.0043, 0.1396, 0.2672], ["F", "2i", 0.0125, 0.3145, 0.824], ["F", "2i", 0.4056, 0.7886, 0.4619], ["F", "2i", 0.4979, 0.2125, 0.0461]], "relaxed_in": "r²SCAN", "before_relaxation": {"source": "a calculated one from the Alexandria database", "space_group": "P-1", "cell": {"a": 3.908, "b": 5.701, "c": 8.188, "alpha": 86.27, "beta": 89.56, "gamma": 87.87}, "sites": [["Ag", "2i", 0.4924, 0.4679, 0.2813], ["Ce", "1a", 0, 0, 0], ["Zn", "1b", 0, 0, 0.5], ["F", "2i", 0.0096, 0.1309, 0.2659], ["F", "2i", 0.0103, 0.3153, 0.8323], ["F", "2i", 0.3969, 0.7802, 0.4686], ["F", "2i", 0.4989, 0.2056, 0.0498]]}}, "values": {"formation_energy_eV_per_atom": -2.649, "energy_above_hull_meV_per_atom": 70, "cohesive_energy_eV_per_atom": 4.17, "band_gap_eV": 0.62, "gap_is_direct": true, "least_direct_gap_eV": 0.62, "density_g_per_cm3": 5.55, "volume_Å3_per_atom": 14.3, "magnetic_order": "none", "dimensions_of_bonding": 3, "is_polar": false, "nearest_neighbours_Å": {"Zn–F": 1.96, "Ce–F": 2.17, "Ag–F": 2.39}, "neighbours": {"Ag": "7 F at 2.39 to 2.65 Å [1 more F at 3.12 Å]", "Ce": "8 F at 2.17 to 2.34 Å [CeF₈ cube]", "Zn": "6 F (2 at 1.96, 2 at 1.97 and 2 at 2.63 Å) [ZnF₄ square]", "F1": "1 Zn at 1.97 Å, 1 Ce at 2.34 Å and 2 Ag at 2.64 and 2.65 Å", "F2": "1 Ce at 2.17 Å and 2 Ag at 2.41 and 2.43 Å", "F3": "2 Zn at 1.96 and 2.63 Å and 2 Ag at 2.39 and 2.41 Å", "F4": "2 Ce at 2.27 and 2.32 Å and 1 Ag at 2.47 Å"}, "shortest_distances_of_other_pairs_Å": {"Ag–Ag": 3.49, "Ag–Zn": 3.55, "Ce–Ce": 3.83, "Zn–Zn": 3.83}, "lowest_mixture_of_other_formulas": [{"formula": "Ce6Ag7F31", "space_group": "R-3", "share_of_atoms": 0.611, "formation_energy_eV_per_atom": -3.12, "structure_is_by_analogy": true}, {"formula": "AgZnF3", "space_group": "R-3c", "share_of_atoms": 0.347, "formation_energy_eV_per_atom": -2.028, "structure_is_by_analogy": true}, {"formula": "ZnF2", "space_group": "P4_2/mnm", "share_of_atoms": 0.042, "formation_energy_eV_per_atom": -2.591, "structure_is_from": "the Materials Project"}], "energy_above_that_mixture_meV_per_atom": 70}, "notes_on_the_results": {"notes": ["With a gap as narrow as this crystal's, r²SCAN can put the wrong valley lowest, as it does in Ge.", "Through its 7 F, Ag shares edges with 3 Ag, 2 Ce and 2 Zn, and corners with 2 Ce and 2 Zn. Through its 8 F, Ce shares edges with 4 Ag and 2 Ce, and corners with 4 Ag and 2 Zn. Through its 6 F, Zn shares edges with 4 Ag and 2 Zn, and corners with 4 Ag and 2 Ce.", "No lower state came from starting with parallel or opposed spins.", "The band gap is direct, at the zone-boundary point k = (0.5, 0, 0). The conduction bands are as low at the zone-boundary point k = (0.5, 0.5, 0), to within 0.01 eV. Here k is in the reciprocal axes of the conventional cell."]}, "run_times": {"relaxation_and_ground_state": ["The learned potential PET-MAD, first guess at the structure, which DFT may not use (12 atoms): 10 s on 4 vCPUs (AMD EPYC).", "r²SCAN single point, 2 runs (12 atoms): 19 s (80 k-points, light settings) and 24 s (48 k-points, spin-polarised) on 4 vCPUs.", "r²SCAN single point, 3 runs (12 atoms): from 12 s (80 k-points, spin-polarised, light settings) to 16 s (256 k-points) on 16 vCPUs (Intel Xeon), summing to 41 s.", "r²SCAN relaxation (12 atoms, 120 k-points, 7 steps): 22 s on 16 vCPUs (Intel Xeon).", "r²SCAN single point with band energies, 2 runs (12 atoms, 120 k-points): 17 s (bands at 77 k-points) and 19 s (bands at 401 k-points) on 16 vCPUs (Intel Xeon).", "Together these used 30 vCPU-minutes."]}}